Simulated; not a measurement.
{"formula": "CaRhPd2In4", "space_group": "R-3m", "property": "electric field gradients and quadrupole couplings", "method": {"name": "r²SCAN", "program": "our DFT code", "known_error": "In our tests on 74 crystals, 83 quadrupole couplings of various elements lay typically 10% from the measured ones, and within 25% four times in five, though small ones can be far off."}, "notes": ["The gradients are for atoms at rest. Vzz is the tensor's principal value of largest size. A coupling is the size of eQVzz/h, for the isotope's tabulated quadrupole moment Q (Stone, IAEA, INDC(NDS)-0833, 2021). A site's number counts its element's sites in the structure's order.", "Spin–orbit coupling is left out, which can move the gradients at and beside In. In our tests it moved some heavy elements' by next to nothing, and Bi's in Bi₂Se₃ by over half.", "The gradient at Pd is what is left of large parts that cancel. In our repeats of gradients over 0.3 × 10²¹ V/m² that passed our other checks, our DFT code's and VASP's sizes differed by over a quarter at 3 of 36 sites of Pd and 12 of 55 of Pt."], "caution": "Some of these results are doubtful; see the notes after them.", "structure": {"cell": {"a": 4.501, "c": 28.987}, "sites": [["Ca", "3a", 0, 0, 0], ["Rh", "3b", 0, 0, 0.5], ["Pd", "6c", 0, 0, 0.2322], ["In", "6c", 0, 0, 0.1338], ["In", "6c", 0, 0, 0.4021]], "relaxed_in": "r²SCAN", "starting_structure": "a calculated one from the Alexandria database"}, "values": {"sites": {"Ca": {"Vzz_1e21_V_per_m2": 0.65, "asymmetry": 0.0, "isotope": "43Ca", "quadrupole_coupling_size_MHz": 0.645, "highest_NQR_line_MHz": 0.138}, "Rh": {"Vzz_1e21_V_per_m2": null}, "Pd": {"Vzz_1e21_V_per_m2": -0.49, "asymmetry": 0.0, "isotope": "105Pd", "quadrupole_coupling_size_MHz": 7.83, "highest_NQR_line_MHz": 2.35}, "In1": {"Vzz_1e21_V_per_m2": 11.4, "asymmetry": 0.0, "Vzz_axis": "along c (towards a neighbouring Pd)", "isotope": "115In", "quadrupole_coupling_size_MHz": 212, "highest_NQR_line_MHz": 35.4}, "In2": {"Vzz_1e21_V_per_m2": -6.49, "asymmetry": 0.0, "Vzz_axis": "along c (towards a neighbouring Rh)", "isotope": "115In", "quadrupole_coupling_size_MHz": 121, "highest_NQR_line_MHz": 20.2}}}, "ground_state": {"method": "r²SCAN", "program": "our DFT code", "energy_above_hull_meV_per_atom": 97, "magnetic_order": "none"}, "notes_on_the_results": {"notes": ["In 10²¹ V/m², Vzz comes out as −0.44 (asymmetry 0.00) at Rh. That isn't given as a value, since it changes much with the k-points.", "By Löwdin's projections, In1's p orbital along the axis of Vzz holds 0.62 electrons, and the two across it 0.73 each on average; In2's p orbital along the axis of Vzz holds 0.82 electrons, and the two across it 0.70 each on average. These counts move charge from anions to cations, so they compare only between sites with like neighbours, and to about 0.03 electron. In our tests an imbalance of under 0.2 electron followed the gradient poorly.", "At Ca and Pd, a coarser mesh of k-points may change the gradient by up to a quarter, or by 0.04 × 10²¹ V/m² where it is small."]}, "run_times": {"this_property": ["Our DFT code, r²SCAN single point with electric field gradients, 2 runs (8 atoms): 11 s (1,372 k-points) and 20 s (2,700 k-points) on 16 vCPUs (Intel Xeon).", "Our DFT code, r²SCAN single point (8 atoms, 578 k-points): 32 s on 4 vCPUs (Intel Xeon).", "Together these used 10 vCPU-minutes."]}}